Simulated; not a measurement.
{"formula": "GeO", "space_group": "Pca2_1", "property": "point defect", "of": {"defect": "Li on Ge's site"}, "method": {"name": "HSE06 supercell at one k-point, with the atoms held where r²SCAN+rVV10 left them after a search in PBEsol, and corrected for its size", "program": "VASP 6.6.1, with our DFT code for the band gap and the permittivities, and pydefect 0.10.1 for the correction"}, "notes": ["Charges from +1 to −1 were calculated, in a supercell of 64 atoms whose images lie 10.5 Å apart. There, at one mean-value k-point, away from Γ, VASP relaxed eight defect structures with PBEsol, and then, with r²SCAN+rVV10, the best at each charge that the defect held. A relaxation stops, often at its first step in the second functional, once it is predicted to gain under 4 meV more in the first or 8 meV in the second, and that gain is counted. One that runs out of steps may have up to 50 meV left. The size correction (after Kumagai and Oba) uses a static permittivity of 8.1 to 11.7 by axis.", "Only the nearest neighbours are listed, so longer bonds may be left out.", "The remaining notes are on the crystal's structure and ground state.", "The gap in r²SCAN+rVV10 is typically 20 to 30% too narrow, by our tests."], "caution": "Some of these results are doubtful; see the notes after them.", "values": {"host_band_gap_eV": 2.71, "stable_charges": [0, -1], "transition_levels": [{"charges": "0/-1", "above_valence_band_eV": 0.14, "below_conduction_band_eV": 2.57, "kind": "shallow acceptor"}]}, "structure": {"cell": {"a": 5.054, "b": 5.268, "c": 4.739}, "sites": [["Ge", "4a", 0.0372, 0.22, 0], ["O", "4a", 0.1232, 0.0951, 0.369]], "relaxed_in": "r²SCAN+rVV10", "starting_structure": "a guess, made by putting other elements into another crystal's structure, and relaxing or resizing it with learned potentials"}, "ground_state": {"method": "r²SCAN+rVV10", "program": "our DFT code", "energy_above_hull_meV_per_atom": 170, "magnetic_order": "none"}, "notes_on_the_results": {"notes": ["VASP then ran HSE06 on two of the defect's structures and on the perfect cell, with the atoms held. Those are the states that were stable in r²SCAN or might become so, and the hybrid hasn't tested any other charge. The valence-band top is the perfect cell's highest level, moved by r²SCAN's step from its k-point to the true top, and the gap of 2.7 eV is HSE06's by our DFT code.", "As the Fermi level rises through the gap, the defect's charge goes from 0 to −1. (0/−1) is shallow: no deeper state of its hole was found, and a hydrogen-like model with a calculated band mass of 1 free-electron masses binds it by roughly 0.14 eV. No positive state was found to be stable in the gap.", "Counting from the valence-band top, the study from r²SCAN+rVV10's energies, in the same gap, has (0/−1) shallow, about 0.14 eV from the valence-band top by a hydrogen-like model.", "At a charge of −1, it has 3 O at 1.85 Å, where Ge had 3 O at 1.92 to 1.95 Å, and lies 0.4 Å off the site.", "In HSE06 some of the charge is in a band at a charge of 0, so that state is left out.", "These further numbers aren't settled. A state at a charge of 0 isn't counted, since some of the charge is in a band. If it is counted, then by HSE06's own states, at 0 and −1, (0/−1) lies 0.09 eV above the valence-band top. The energy of so spread a hole depends on the cell. At its one k-point, the perfect crystal's highest filled level lies 0.27 eV below the valence-band top, and the hole gains up to 0.13 eV by exchange with itself.", "A shallow level's depth isn't the hybrid's own, since the model takes its mass and permittivity from the study in r²SCAN. HSE06 often makes so wide a gap too narrow, by a few tenths of an eV or, in the widest, by over 2 eV, so levels may lie further from one edge or both than is given, and one just inside the true gap may be missed."], "on_the_method": {"known_error": "Only two deep acceptors' levels were checked, which were 0.06 and 0.13 eV deeper than measured."}}, "run_times": {"this_property": ["Our DFT code, r²SCAN single point, 2 runs (8 atoms): 8 s (96 k-points) and 16 s (300 k-points) on 4 vCPUs (AMD EPYC).", "Our DFT code, r²SCAN single point with band energies, 2 runs (8 atoms, 96 k-points): 10 s (bands at 21 k-points) and 19 s (bands at 114 k-points) on 4 vCPUs (AMD EPYC).", "Our DFT code, HSE06 single point with band energies (8 atoms, 5×5×5 k-mesh, bands at 2 k-points): 34 s on 16 vCPUs (AMD EPYC).", "Our DFT code, r²SCAN single point with band energies (8 atoms, 192 k-points, bands at 4 k-points): 9 s on 4 vCPUs (AMD EPYC).", "Our DFT code, r²SCAN DFPT Γ-point phonons, permittivity and Born charges with their ground state (8 atoms, 108 k-points, further k-points of its own for the field's response): 20 s on 16 vCPUs (AMD EPYC).", "pydefect, finite-size charge corrections, 8 runs: 2 s each on 4 vCPUs (AMD EPYC), summing to 16 s.", "Its runs, timed or not, include those on the perfect crystal, and the semilocal search for the defect's structures."]}}